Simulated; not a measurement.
{"material": "amorphous Hf₄₁Al₃₁Nb₁₈Pb₁₀ oxide", "family": "optical oxide films and glasses", "design": {"base": "Hf", "second": "Pb", "second_percent": 10, "third": "Nb", "third_percent": 18, "fourth": "Al", "fourth_percent": 31}, "nominal_atomic_percent": {"Al": 10.93, "Hf": 14.46, "Nb": 6.35, "O": 64.73, "Pb": 3.53}, "method": "One cell of this glass, which learned potentials quenched from the melt and DFT then relaxed. One cell's values scatter about the glass's. Springs kept the hot anions from pairing. So fast a quench leaves more disorder than a real glass has, and the composition may really crystallise or unmix. VASP then calculated the cells in r²SCAN+rVV10 at one k-point, without spin. A cell counts as relaxed if no force is over 0.15 eV/Å. A learned potential proposes how the ions follow a strain or a field, and directions in which it slides are pinned. That can leave one cell's modulus a fifth too high. The moduli are Voigt's averages, an upper bound. Neighbours are counted within 1.32 times the cation's usual distance to its three nearest anions, and their means are over the cations. The mean bond length averages each kind of bond's median. The formation energy is from the elements' crystals and molecules, whose runs had their own cutoff and k-meshes, with no correction. The electrons' responses are plain r²SCAN's. The spectrum is of independent electrons on a finer mesh, with the empty bands raised by HSE06's shift. Tauc's line is fitted where α is 30,000 to 200,000 per cm, and no gap is given where it ends well below the cells' lowest transitions. The index is at 633 nm, from ε∞ in a finite field, with that spectrum's dispersion.", "check_against_measurements": {"summary": "Against measurements on dense films and bulk glasses of oxides and oxynitrides, this method's mean error, and its root-mean-square error in a change, were: density 1% low and 5% (45 cases); Young's modulus 18% low and 21% (29 cases); index 1% high and 3% (34 cases); dielectric constant κ 3% low and 37% (76 cases); Tauc gap 13% low and 23% (31 cases, and 1 with no value). Over amorphous materials of all sorts, they were 1% high and 2% for 50 bond lengths, and 1% high and 13% for 53 coordination numbers. No formation energy or thermal conductivity was compared.", "properties": {"density": {"bar": "met", "least_change_taken_as_resolved": "12%"}, "Young's modulus": {"bar": "missed, with an error in a change of 21% (23% among films), against a bar of 11% and 64% for predicting no change", "least_change_taken_as_resolved": "26%"}, "refractive index": {"bar": "missed, with an error in a change of 4.1% among films, against a bar of 3.5% and 19% for predicting no change", "least_change_taken_as_resolved": "7%"}, "dielectric constant κ": {"bar": "missed, with an error in a change of 37% (45% among films), against a bar of 15% and 90% for predicting no change", "least_change_taken_as_resolved": "57%"}, "Tauc gap": {"bar": "missed, with an error in a change of 23%, against a bar of 9% and 39% for predicting no change", "least_change_taken_as_resolved": "26%"}, "mean bond length": {"bar": "missed, with an error in a change of 2.7% among films, against a bar of 2% and 22% for predicting no change", "least_change_taken_as_resolved": "4%"}, "mean coordination number": {"bar": "missed, with an error in a change of 13% (15% among films), against a bar of 10% and 69% for predicting no change", "least_change_taken_as_resolved": "17%"}}}, "atoms_in_the_cell": {"Al": 10, "Hf": 14, "Nb": 6, "O": 62, "Pb": 4}, "density_g_per_cm3": 7.174, "youngs_modulus_gpa": 129.315, "mean_coordination": 5.676, "mean_bond_length_angstrom": 2.071, "formation_energy_ev_per_atom": -3.206, "bulk_modulus_gpa": 81.498, "shear_modulus_gpa": 52.331, "failures": [], "structure_from_the_learned_potential": {"cubic_cell_side_angstrom": 10.634, "positions_angstrom": {"Al": [[10.48, 6.566, 4.549], [10.63, 8.895, 10.588], [8.04, 5.032, 8.066], [10.282, 3.484, 3.675], [4.121, 8.784, 3.476], [5.053, 9.034, 10.25], [6.636, 8.156, 1.786], [6.83, 3.323, 5.62], [9.954, 9.83, 7.248], [6.659, 10.344, 4.333]], "Hf": [[1.738, 0.56, 4.565], [7.383, 2.698, 2.694], [6.08, 2.869, 10.222], [4.941, 5.653, 1.705], [4.459, 2.487, 4.039], [3.488, 2.278, 7.275], [0.278, 5.934, 10.03], [4.383, 8.942, 6.623], [2.376, 0.27, 1.425], [7.832, 8.11, 9.439], [9.353, 1.502, 5.747], [2.449, 10.354, 8.91], [7.095, 0.147, 7.627], [1.902, 7.391, 1.937]], "Nb": [[9.67, 9.563, 3.164], [8.321, 5.67, 1.97], [1.534, 7.562, 7.501], [0.462, 4.584, 6.873], [7.792, 0.535, 0.5], [2.341, 3.801, 1.253]], "O": [[3.913, 0.239, 7.491], [5.048, 7.513, 0.627], [2.962, 9.106, 2.179], [9.804, 7.63, 9.485], [8.525, 2.886, 4.53], [3.22, 1.089, 3.063], [3.917, 7.026, 3.145], [6.524, 0.936, 9.342], [8.547, 0.818, 2.198], [6.551, 6.549, 2.661], [6.566, 9.489, 0.479], [6.076, 1.291, 3.88], [4.64, 2.911, 8.735], [0.079, 4.706, 4.973], [9.784, 4.99, 8.489], [10.168, 8.38, 4.437], [7.321, 1.806, 6.493], [10.007, 5.902, 1.125], [5.882, 8.972, 8.632], [1.607, 5.914, 8.329], [5.118, 7.199, 5.968], [2.173, 3.938, 6.941], [8.185, 8.781, 2.52], [4.999, 3.096, 5.987], [0.087, 6.695, 6.408], [3.912, 3.983, 2.695], [6.207, 3.785, 3.953], [8.434, 10.534, 4.665], [3.446, 9.64, 4.896], [1.862, 1.512, 8.318], [1.096, 3.608, 2.54], [10.211, 2.984, 7.004], [6.817, 4.344, 1.424], [6.955, 4.241, 9.128], [1.39, 7.609, 10.51], [7.713, 7.059, 0.548], [7.53, 4.735, 6.416], [2.576, 7.573, 6.037], [8.267, 2.223, 10.526], [0.747, 9.267, 8.104], [0.069, 8.571, 1.736], [2.716, 2.083, 0.609], [1.316, 6.599, 3.615], [4.646, 4.397, 0.115], [0.24, 10.541, 5.878], [0.269, 2.02, 4.482], [6.198, 1.684, 1.279], [8.39, 9.06, 7.553], [9.181, 0.704, 7.719], [9.083, 3.82, 2.349], [9.034, 9.895, 10.345], [2.774, 5.746, 1.181], [7.404, 6.654, 8.199], [0.786, 0.075, 2.828], [1.158, 4.123, 10.387], [2.913, 1.95, 5.332], [8.971, 6.143, 3.649], [5.806, 9.183, 3.22], [3.73, 10.189, 10.47], [1.062, 10.402, 10.499], [3.168, 8.462, 8.294], [6.104, 9.91, 5.99]], "Pb": [[7.336, 7.045, 5.753], [4.845, 5.25, 8.66], [3.456, 5.745, 4.898], [10.513, 2.198, 9.414]]}}, "structure_relaxed_by_dft": {"cubic_cell_side_angstrom": 10.601, "positions_angstrom": {"Al": [[10.467, 6.583, 4.577], [10.594, 8.887, 10.506], [7.977, 5.012, 8.042], [10.269, 3.478, 3.675], [4.108, 8.733, 3.445], [5.003, 8.973, 10.179], [6.621, 8.127, 1.755], [6.824, 3.308, 5.576], [9.931, 9.765, 7.205], [6.641, 10.306, 4.308]], "Hf": [[1.759, 0.528, 4.552], [7.378, 2.697, 2.666], [6.032, 2.846, 10.201], [4.934, 5.62, 1.731], [4.45, 2.483, 4.013], [3.47, 2.283, 7.227], [0.23, 5.892, 10.01], [4.366, 8.894, 6.619], [2.398, 0.276, 1.415], [7.781, 8.089, 9.399], [9.347, 1.497, 5.731], [2.442, 10.348, 8.888], [7.078, 0.141, 7.584], [1.851, 7.374, 1.905]], "Nb": [[9.643, 9.568, 3.137], [8.321, 5.674, 1.996], [1.564, 7.526, 7.629], [0.457, 4.586, 6.873], [7.744, 0.524, 0.505], [2.329, 3.797, 1.228]], "O": [[3.874, 0.236, 7.433], [5.048, 7.458, 0.594], [2.954, 9.05, 2.143], [9.755, 7.594, 9.436], [8.506, 2.874, 4.501], [3.253, 1.063, 3.048], [3.927, 6.979, 3.118], [6.528, 0.938, 9.311], [8.558, 0.819, 2.188], [6.551, 6.54, 2.661], [6.539, 9.431, 0.419], [6.09, 1.3, 3.875], [4.606, 2.891, 8.711], [0.082, 4.72, 4.969], [9.709, 4.976, 8.48], [10.138, 8.377, 4.41], [7.311, 1.797, 6.458], [10.049, 5.947, 1.198], [5.843, 8.962, 8.56], [1.586, 5.816, 8.35], [5.093, 7.161, 5.946], [2.171, 3.933, 6.9], [8.167, 8.776, 2.462], [4.999, 3.08, 5.963], [0.124, 6.709, 6.434], [3.886, 3.993, 2.71], [6.195, 3.786, 3.915], [8.414, 10.487, 4.638], [3.428, 9.581, 4.859], [1.85, 1.531, 8.287], [1.11, 3.605, 2.549], [10.18, 2.973, 6.986], [6.802, 4.335, 1.407], [6.9, 4.217, 9.103], [1.384, 7.594, 10.393], [7.722, 7.027, 0.548], [7.528, 4.716, 6.382], [2.566, 7.587, 6.129], [8.21, 2.242, 10.557], [0.739, 9.255, 8.125], [0.076, 8.57, 1.69], [2.733, 2.082, 0.59], [1.341, 6.627, 3.64], [4.575, 4.342, 0.154], [0.268, 10.493, 5.863], [0.28, 1.998, 4.454], [6.148, 1.65, 1.292], [8.36, 9.01, 7.519], [9.158, 0.676, 7.68], [9.08, 3.833, 2.342], [9.003, 9.882, 10.285], [2.735, 5.74, 1.141], [7.325, 6.624, 8.184], [0.81, 0.072, 2.809], [1.092, 4.07, 10.371], [2.897, 1.955, 5.291], [8.956, 6.154, 3.677], [5.79, 9.161, 3.178], [3.735, 10.179, 10.444], [1.056, 10.403, 10.47], [3.205, 8.434, 8.362], [6.078, 9.868, 5.952]], "Pb": [[7.311, 7.034, 5.733], [4.78, 5.25, 8.662], [3.366, 5.713, 4.886], [10.466, 2.137, 9.394]]}}, "run_times": ["melt and quench on the learned potential PET-MAD-S 1.6 (with VASP's single points, to correct its pressure), 6 runs (96 to 103 atoms): 9,891 to 12,343 s each on 4 vCPUs (AMD EPYC).", "r²SCAN+rVV10 relaxation in VASP, 6 runs (96 to 103 atoms): 354 to 919 s each on 16 vCPUs (AMD EPYC, Intel Xeon).", "r²SCAN response to a field in VASP, 4 runs (99 to 103 atoms): 1,625 to 2,989 s each on 16 vCPUs (AMD EPYC).", "r²SCAN+rVV10 force constants in VASP, 4 runs (99 to 103 atoms): 478 to 815 s each on 16 vCPUs (AMD EPYC, Intel Xeon).", "r²SCAN+rVV10 elastic constants in VASP, 6 runs (96 to 103 atoms): 777 to 1,351 s each on 16 vCPUs (AMD EPYC).", "HSE06 levels in VASP, 4 runs (99 to 103 atoms): 197 to 279 s each on 16 vCPUs (AMD EPYC).", "r²SCAN optical spectrum in VASP, 4 runs (99 to 103 atoms): 661 to 1,168 s each on 16 vCPUs (AMD EPYC, Intel Xeon)."]}